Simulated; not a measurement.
{"formula": "CrOSe", "space_group": "C2/m", "property": "lattice thermal conductivity", "of": {"temperature_K": 600}, "method": {"name": "the phonons' Boltzmann equation with three-phonon, four-phonon and isotope scattering but none by spins, and wave-like tunnelling between branches, on forces from r²SCAN", "program": "The DFT code, phono3py 4.13 and FourPhonon 1.3, with our own scripts for the force constants", "known_error": "In our test of r²SCAN near 300 K on 44 crystals that are bonded in three dimensions, it lay typically 13% above single crystals' measured values and 50% above polycrystals', and one in ten was off by a factor of 2. None of those was a metal or a magnet, or held hydrogen."}, "notes": ["The crystal is taken as perfectly ordered, and any mixing of its elements on one kind of site, as in a solid solution, would usually lower the conductivity, and greatly if their masses differ widely.", "The conductivity is a mean over directions, for the perfect lattice as it is at 0 K, whether or not that survives to this temperature.", "The force constants were fitted to the forces in 244 randomly displaced supercells, with Born charges found by perturbation theory with PBEsol+U, on the crystal as relaxed in that, with a U of 2.8 eV on Cr.", "The forces are those of the antiferromagnetic state that was calculated, at 0 K. Heat that the spins carry is left out, and so is their scattering of phonons. That scattering would lower the lattice's part, above all where the spins are disordered. In our test at 300 K, MnF₂, MnO and MnTe, and NiO and Fe₂O₃ with a U, came out at 0.7 to 1.4 times their measured conductivities, but Cr₂O₃ at 3.4 times.", "The strongest bonds set the cubic forces' share, which says little of a loosely held atom.", "The carriers' medians are weighted by the heat that each mode carries, and that of the free path needn't be the product of the other two. These medians follow whichever modes still carry the heat, so more scattering can raise them.", "Branches are counted from the lowest at each wavevector.", "The phonons' mesh has 2,550 wavevectors, and a listed mode's share of the heat is that of all its equivalent wavevectors together. The modes nearest Γ also stand for the longer waves that the mesh misses, so their shares, and those of the lowest frequencies, depend on the mesh.", "Tunnelling between branches is in the conductivity, and is left out of the shares of the heat and of the medians.", "The grains' walls are taken to scatter every phonon. The values by axis within one grain include tunnelling.", "The heat capacity and the diffusivity too are the vibrations' alone.", "Wavevectors q are in the reciprocal axes of the conventional cell.", "The remaining notes are on the crystal's structure and ground state.", "r²SCAN can choose the wrong magnetic order, or give one to a crystal that really has none."], "caution": "The crystal's structure or ground state is in some doubt; see the notes after the results.", "values": {"conductivity_W_per_m_K": 8.8, "conductivity_by_axis_W_per_m_K": {"a": 7.3, "b": 9.1, "c": 10}, "isotopically_pure_conductivity_W_per_m_K": 9.0, "conductivity_in_100_nm_grains_W_per_m_K": 5.6, "conductivity_by_axis_within_one_100_nm_grain_W_per_m_K": {"a": 4.0, "b": 6.0, "c": 6.9}, "frequency_below_which_heat_is_carried_in_100_nm_grains_cm-1": {"50%": 87, "90%": 236}, "percent_of_heat_by_the_lowest_three_branches_in_100_nm_grains": 68, "lattice_thermal_diffusivity_mm2_per_s": 3.5, "isochoric_heat_capacity_MJ_per_m3_K": 2.54, "heat_carriers": {"median_free_path_nm": 44, "median_speed_km_per_s": 3.0, "median_lifetime_ps": 15, "percent_of_heat_capacity_that_carries_half_the_heat": 1.2}, "frequency_below_which_heat_is_carried_cm-1": {"50%": 66, "90%": 190}, "percent_of_heat_by_frequency_cm-1": {"0 to 50": 38, "50 to 100": 35, "100 to 150": 12, "150 to 200": 5, "200 to 250": 3, "250 to 300": 1, "300 to 350": 2, "over 350": 3}, "percent_of_heat_by_branch": {"1": 21, "2": 32, "3": 26, "4": 3, "5": 4, "6": 6, "7 to 18": 8}, "modes_that_carry_the_most_heat": [{"branch": 3, "at": "q = (1/5, 0, 0)", "equivalent_wavevectors": 2, "frequency_cm-1": 28, "speed_km_per_s": 6.0, "lifetime_ps": 86, "percent_of_heat": 1.8}, {"branch": 2, "at": "q = (1/5, 0, 0)", "equivalent_wavevectors": 2, "frequency_cm-1": 13, "speed_km_per_s": 3.0, "lifetime_ps": 330, "percent_of_heat": 1.8}, {"branch": 3, "at": "q = (0, 1/17, 0)", "equivalent_wavevectors": 2, "frequency_cm-1": 33, "speed_km_per_s": 5.6, "lifetime_ps": 70, "percent_of_heat": 1.8}, {"branch": 2, "at": "q = (0, 0, 1/15)", "equivalent_wavevectors": 2, "frequency_cm-1": 19, "speed_km_per_s": 3.6, "lifetime_ps": 160, "percent_of_heat": 1.7}, {"branch": 3, "at": "q = (0, 0, 1/15)", "equivalent_wavevectors": 2, "frequency_cm-1": 39, "speed_km_per_s": 5.9, "lifetime_ps": 55, "percent_of_heat": 1.5}, {"branch": 2, "at": "q = (1/5, 1/17, 0)", "equivalent_wavevectors": 4, "frequency_cm-1": 25, "speed_km_per_s": 3.3, "lifetime_ps": 100, "percent_of_heat": 1.5}, {"branch": 3, "at": "q = (0, 1/17, 1/15)", "equivalent_wavevectors": 4, "frequency_cm-1": 46, "speed_km_per_s": 5.0, "lifetime_ps": 43, "percent_of_heat": 1.4}, {"branch": 3, "at": "q = (1/5, 1/17, 0)", "equivalent_wavevectors": 4, "frequency_cm-1": 40, "speed_km_per_s": 5.3, "lifetime_ps": 39, "percent_of_heat": 1.4}], "heat_capacity_weighted_anharmonic_linewidth_percent_of_frequency": 2.5, "cubic_forces_at_classical_thermal_displacements_percent_of_harmonic": 24, "four_phonon_percent_of_heat_carrying_phonons_scattering": 8, "tunnelling_percent_of_conductivity": 2}, "structure": {"cell": {"a": 14.544, "b": 3.382, "c": 3.894, "beta": 102.95}, "sites": [["Cr", "4i", 0.1925, 0, 0.1993], ["O", "4i", 0.2216, 0, 0.7265], ["Se", "4i", 0.431, 0, 0.7735]], "relaxed_in": "r²SCAN", "starting_structure": "a calculated one from the Alexandria database"}, "ground_state": {"method": "r²SCAN", "program": "dft", "energy_above_hull_meV_per_atom": 190, "magnetic_order": "antiferromagnetic"}, "notes_on_the_results": {"notes": ["The conductivity would be 10% higher without four-phonon scattering, and 1% lower in the relaxation-time approximation.", "Our own correction for the longest sound waves, which phono3py's mesh samples poorly, gives 10% of the conductivity.", "By the fitted force constants, the lowest optical mode at Γ is 109 cm⁻¹, moving the atoms mostly along b, with 78% of its kinetic energy on Se and 22% on Cr; and the lowest mode of the waves that double the cell, at the zone-boundary point q = (1, 0, 0), is 39 cm⁻¹, moving the atoms mostly along b, with 48% of its kinetic energy on Se, 42% on Cr and 10% on O. Under 40 cm⁻¹ the fit can be off by tens of cm⁻¹, and can hide a weak instability. A mode can be low because its atoms are heavy, so these shares needn't show which atom is held most loosely.", "A separate calculation of its harmonic spectrum, by frozen waves, found no imaginary mode at its own wavevectors.", "The remaining notes are on the crystal's structure and ground state.", "Without a U, the gap in r²SCAN of a compound with moments on an open d shell can be several times too narrow."]}, "run_times": {"this_property": ["Drawing of randomly displaced supercells: 2 s on 4 vCPUs (AMD EPYC).", "r²SCAN single point, 222 runs (spin-polarised): from 7 s (18 atoms, 30 k-points) to 64 s (30 atoms, 36 k-points) on 16 vCPUs, summing to 58 min.", "r²SCAN single point, 26 runs (18 atoms, spin-polarised): from 18 s (20 k-points) to 29 s (25 k-points) on 4 vCPUs (AMD EPYC), summing to 9.2 min.", "PBEsol+U single point, 3 runs (6 atoms, spin-polarised): from 10 s (100 k-points) to 19 s (480 k-points) on 4 vCPUs (AMD EPYC), summing to 45 s.", "PBEsol+U relaxation (6 atoms, 200 k-points, spin-polarised, 7 steps): 27 s on 4 vCPUs (AMD EPYC).", "PBEsol+U single point with band energies (6 atoms, 392 k-points, bands at 340 k-points, spin-polarised): 18 s on 16 vCPUs (Intel Xeon).", "PBEsol+U single point with band energies, 2 runs (6 atoms, 392 k-points, spin-polarised): 20 s (bands at 26 k-points) and 21 s (bands at 47 k-points) on 4 vCPUs (AMD EPYC).", "PBEsol+U DFPT permittivity and Born charges with their ground state (6 atoms, 243 k-points, further k-points of its own for the field's response, spin-polarised): 66 s on 16 vCPUs (Intel Xeon).", "phono3py and FourPhonon, phonon Boltzmann transport with three-phonon scattering and randomly sampled four-phonon processes, after a fit of force constants to given forces (6 atoms, 2,550 three-phonon q-points): 8.2 min on 16 vCPUs (AMD EPYC).", "Together these used 19 vCPU-hours."]}}